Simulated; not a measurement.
{"formula": "Li4CrNbO6", "space_group": "C2", "property": "orbital make-up of the electronic states", "method": {"name": "r²SCAN+U (U = 1 eV on Cr), with Löwdin's projections of the states", "program": "our DFT code", "known_error": "In our tests on eleven compounds of Cr to Ni, VASP's U, which acts on other orbitals than our DFT code's, gave the d states 1 to 9 points more of the valence edge, in one made the lowest empty state another band's, and moved the d states' centre up by up to 0.4 eV and the anion's p down by up to 0.6 in the five where those were compared, while another choice of orbitals often changes a share by 10 to 60% of itself."}, "notes": ["Our DFT code projects the states on free atoms' orbitals, made orthogonal by Löwdin's method, and our own script averages over energy, so counts and shares are approximate.", "A shell's centre is the mean energy of the middle 80% of its filled states, over all its element's atoms, and its marks are the means around their 10% and 90% points. Its count includes its share of the bonds, so a formally empty shell has one too.", "What a shell has below the lowest energy that is counted, as in the 2s bands of N, O and F, is left out, so its count can be short.", "Energies are from the valence-band top, and states are counted down to −12 eV. A shell may have gaps between its marks, so its centre is a mean and needn't be a level. Weight in a distant band can pull a mark far out, and the centre too.", "The U lowers the filled states of the shell that it acts on and raises the empty ones, so these figures depend on its size.", "The shares of the highest filled and the lowest empty state are means over any states that are degenerate with them. Those within 0.3 eV can differ, since a flatter band nearby can outweigh that state.", "The rest of the states lies in shells that aren't named, such as most elements' outer s, or in no orbital, as between the atoms. Most metals' empty p shells aren't projected on, so their neighbours' counts and shares take in part of that weight.", "The remaining notes are on the crystal's structure and ground state.", "In our tests on oxides, the gap in r²SCAN with a U missed measured ones by 0.5 eV on average, and was about as often too wide as too narrow.", "r²SCAN+U can choose the wrong magnetic order, or give one to a crystal that really has none."], "caution": "The crystal's structure or ground state is in some doubt; see the notes after the results.", "structure": {"cell": {"a": 5.104, "b": 8.836, "c": 5.105, "beta": 109.46}, "sites": [["Li", "2a", 0, 0, 0], ["Li", "2a", 0, 0.3176, 0], ["Li", "2a", 0, 0.674, 0], ["Li", "2b", 0, 0.1611, 0.5], ["Cr", "2b", 0, 0.829, 0.5], ["Nb", "2b", 0, 0.4949, 0.5], ["O", "4c", 0.2253, 0.6615, 0.7342], ["O", "4c", 0.2467, 0.486, 0.2705], ["O", "4c", 0.2476, 0.8383, 0.2689]], "relaxed_in": "r²SCAN+U (U = 1 eV on Cr)", "starting_structure": "a calculated one from the Open Quantum Materials Database"}, "values": {"filled_shells": {"Cr 3d": {"electrons_per_atom": 4.1, "centre_eV": -2.06, "lower_mark_eV": -4.9, "upper_mark_eV": 0.0}, "Nb 4d": {"electrons_per_atom": 2.6, "centre_eV": -4.67, "lower_mark_eV": -5.5, "upper_mark_eV": -2.9}, "O 2p": {"electrons_per_atom": 5.1, "centre_eV": -3.07, "lower_mark_eV": -5.1, "upper_mark_eV": -1.5}}, "shares_within_0.3_eV_of_the_valence_band_top_percent": {"Cr 3d": 61, "O 2p": 34, "Nb 4d": 1, "the rest": 4}, "shares_within_0.3_eV_of_the_conduction_band_bottom_percent": {"Nb 4d": 59, "O 2p": 21, "Cr 3d": 14, "the rest": 5}, "shares_of_the_highest_filled_state_percent": {"Cr 3d": 56, "O 2p": 40, "Nb 4d": 1, "the rest": 3}, "shares_of_the_lowest_empty_state_percent": {"Nb 4d": 59, "O 2p": 20, "Cr 3d": 15, "the rest": 7}}, "ground_state": {"method": "r²SCAN+U", "program": "our DFT code", "energy_above_hull_meV_per_atom": 19, "magnetic_order": "antiferromagnetic", "kind_of_order_is_decided_in_this_method": false}, "notes_on_the_results": {"notes": ["The remaining notes are on the crystal's structure and ground state.", "The magnetic order is undecided, since the lowest states are too close to rank with confidence.", "The gap depends on the order: in r²SCAN+U and on the same k-points, another state, with a net moment of 3.0 μB per formula unit, has a gap that is 0.21 eV narrower."]}, "run_times": {"this_property": ["Our DFT code, r²SCAN+U single point with density of states (24 atoms, 108 k-points, 1,014-point k-mesh for the density of states, spin-polarised): 96 s on 16 vCPUs (Intel Xeon)."]}}